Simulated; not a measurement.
{"formula": "Rb2CuP", "space_group": "Cmcm", "property": "electric field gradients and quadrupole couplings", "method": {"name": "r²SCAN+rVV10", "program": "dft", "known_error": "In our tests on 74 crystals, 83 quadrupole couplings of various elements lay typically 10% from the measured ones, and within 25% four times in five, though small ones can be far off."}, "notes": ["The gradients are for atoms at rest. Vzz is the tensor's principal value of largest size. A coupling is the size of eQVzz/h, for the isotope's tabulated quadrupole moment Q (Stone, IAEA, INDC(NDS)-0833, 2021).", "The remaining notes are on the crystal's structure and ground state.", "The gap in r²SCAN+rVV10 is typically 20 to 30% too narrow, by our tests."], "values": {"sites": {"Rb": {"Vzz_1e21_V_per_m2": -3.59, "asymmetry": 0.21, "isotope": "87Rb", "quadrupole_coupling_size_MHz": 11.6, "highest_NQR_line_MHz": 5.83}, "Cu": {"Vzz_1e21_V_per_m2": -10.4, "asymmetry": 0.04, "Vzz_axis": "towards a neighbouring P", "isotope": "63Cu", "quadrupole_coupling_size_MHz": 55.2, "highest_NQR_line_MHz": 27.6}, "P": {"Vzz_1e21_V_per_m2": -0.22, "asymmetry": 0.52}}}, "structure": {"cell": {"a": 10.296, "b": 7.468, "c": 5.913}, "sites": [["Rb", "8g", 0.1677, 0.354, 0.25], ["Cu", "4a", 0, 0, 0], ["P", "4c", 0, 0.7774, 0.25]], "relaxed_in": "r²SCAN+rVV10", "starting_structure": "a calculated one, made by putting other elements into a structure from the Materials Project or the Crystallography Open Database and relaxing it with the learned potential PET-OMat"}, "ground_state": {"method": "r²SCAN+rVV10", "program": "dft", "energy_above_hull_meV_per_atom": 0, "magnetic_order": "none"}, "notes_on_the_results": {"notes": ["Among the atoms of Cu, Vzz lies along 2 different directions.", "By Löwdin's projections, Cu's d orbitals hold 9.79 electrons, and dxy + dx²−y² − (dxz + dyz)/2 − dz² is +0.15, with z along the axis of Vzz. These counts move charge from anions to cations, so they compare only between sites with like neighbours, and to about 0.03 electron. A positive imbalance makes Vzz more positive, but uneven p orbitals, which aren't counted, often outweigh it."]}, "run_times": {"this_property": ["r²SCAN+rVV10 single point with electric field gradients (8 atoms, 160 k-points): 14 s on 4 vCPUs (Intel Xeon).", "r²SCAN+rVV10 single point (8 atoms, 160 k-points): 26 s on 4 vCPUs (Intel Xeon).", "Together these used 2.7 vCPU-minutes."]}}